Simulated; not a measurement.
{"formula": "BN", "space_group": "P6_3/mmc", "property": "point defect", "of": {"defect": "Be on B's site"}, "method": {"name": "r²SCAN+rVV10 supercell at one k-point, searched from several starting structures in PBEsol, corrected for its size, and set against HSE06's band edges, with the energies of the states that are stable or nearly so from a larger supercell of 200 atoms", "program": "VASP 6.6.1, with our DFT code for the band edges and the permittivity, and pydefect 0.10.1 for the correction", "known_error": "Twenty-four acceptors' levels were 0.26 eV from measured ones on average, and mostly too deep, and localised holes were up to 0.8 eV too deep; formation energies were 0.5 eV off for Schottky and Frenkel pairs, nearly all in halides, and a like calculation of neutral oxygen vacancies was 0.8 eV off; those tests had no larger supercell, with which 21 acceptors' error fell from 0.22 to 0.16 eV."}, "notes": ["Charges from +1 to −1 were calculated, in a supercell of 96 atoms whose images lie 9.9 Å apart. There, at one mean-value k-point, away from Γ, VASP relaxed six defect structures with PBEsol, and then, with r²SCAN+rVV10, the best at each charge that the defect held. A relaxation stops, often at its first step in the second functional, once it is predicted to gain under 4 meV more in the first or 8 meV in the second, and that gain is counted. One that runs out of steps may have up to 50 meV left. The size correction (after Kumagai and Oba) uses a static permittivity of 3.2 to 6.3 by axis.", "The remaining notes are on the crystal's structure and ground state.", "The gap in r²SCAN+rVV10 is typically 20 to 30% too narrow, by our tests."], "caution": "Some of these results are doubtful; see the notes after them.", "values": {"host_band_gap_eV": 5.52, "stable_charges": [0, -1], "further_charges_may_be_stable": true, "transition_levels": [{"charges": "0/-1", "above_valence_band_eV": 1.25, "below_conduction_band_eV": 4.27, "kind": "hole localised at the defect"}], "formation_energy_with_fermi_level_at_valence_band_top_eV": {"0": 3.0, "-1": 4.25}, "formation_energy_with_fermi_level_in_mid_gap_eV": 1.49, "growth_for_these_energies": {"favours_the_defect": "most", "chemical_potentials_from_elements_at_0_K_eV": {"Be": -1.42, "B": -1.79}, "in_equilibrium_with": ["N₂ gas at 1000 K and 1 bar", "solid Be₃N₂ from the Materials Project"]}, "unpaired_electrons": {"0": 1, "-1": 0}}, "measured": ["Measured on BN (cubic (zincblende), F-43m): defect level above the valence band 0.23 eV (single crystal, for Be, acceptor, activation energy from electrical properties).", "Measured on BN (zinc blende, F-43m): defect level above the valence band 0.3 eV (for Be, acceptor, activation energy, electrical measurements).", "Measured on BN (cubic, F-43m): defect level above the valence band 0.23 eV (single crystal, for Be, 298 to 873 K, acceptor, activation energy from resistance slope, resistance vs temperature)."], "structure": {"cell": {"a": 2.501, "c": 6.526}, "sites": [["B", "2c", "1/3", "2/3", 0.25], ["N", "2d", "1/3", "2/3", 0.75]], "relaxed_in": "r²SCAN+rVV10", "starting_structure": "a measured one from the Crystallography Open Database"}, "ground_state": {"method": "r²SCAN+rVV10", "program": "our DFT code", "energy_above_hull_meV_per_atom": 0, "magnetic_order": "none"}, "notes_on_the_results": {"notes": ["Aligned by the mean electrostatic potential, HSE06's valence-band top lies 0.54 eV below r²SCAN+rVV10's, and its conduction-band bottom 0.23 eV above r²SCAN+rVV10's, whose gap is 4.76 eV with the supercell's settings. Unless it is said below, a deep level stays put while those edges move, so its depth changes by that edge's shift.", "With r²SCAN+rVV10, VASP also relaxed the states that are stable or nearly so in a larger supercell, of 200 atoms whose images lie 12.5 Å apart, and corrected them likewise. That changed their energies by −0.04 eV at 0 with the hole trapped and +0.06 eV at −1. The results include those changes, while the structures, the relaxation that follows a capture and any other state's energy are the first cell's. Counting from the valence-band top, the first cell alone gave (0/−1) at 1.14 eV. A still larger cell might move (0/−1) by up to as much again, either way.", "At the level (0/−1) the hole is localised on a single N (one with 2 B and 1 Be neighbours). Its energy is taken from the orbital that it empties, in the distorted cell with that orbital filled, since r²SCAN would spread it out, and moves with the valence-band top from r²SCAN to HSE06. It isn't known whether the defect can turn positive, since no starting structure put a second hole into the first one's distortion.", "At a charge of −1, it has 3 N at 1.54 Å, where B had 3 N at 1.44 Å. At a charge of 0 the defect has the localised hole. 46% of its orbital is on one N. The N's 2 bonds to B, of 1.40 Å, lengthen by 0.04 Å, and its bond to Be, of 1.54 Å, lengthens by 0.03 Å.", "The following capture's numbers are only for information, and aren't settled, since the carrier is loosely trapped, and in GaN such a one's emission came out 0.8 eV too low. At a charge of 0 the defect can capture an electron from the conduction-band bottom, which frees 4.27 eV. The atoms then move, by 0.3 amu^½ Å in mass-weighted distance, and give 0.32 eV to phonons, so the emission peaks at 3.96 eV. Of that relaxation, 0.13 eV is the correction for the cell's size, mostly for the ions' polarisation beyond it. The motion and its forces are only those within the cell. By the forces that set off that motion, the phonons' mean energy is 165 meV, and so the Huang–Rhys factor is 1.9. That makes the band 0.54 eV wide at half its height in the cold, and 0.54 eV at 300 K. The two states' parabolas cross 12.4 eV up, which is the classical barrier to capture without light. Any error in HSE06's gap passes into these energies.", "N₂ is taken as no richer than at 1000 K and 1 bar, and all else is at 0 K. With the Fermi level less than 1.27 eV below the conduction-band bottom its energy is below zero, so it would form until it had pushed the Fermi level back.", "In GaN, two holes that spread as far over their neighbours as this one still came out about 0.2 eV too deep in the larger supercell. Only the nearest neighbours are listed, so longer bonds may be left out. HSE06 often makes so wide a gap too narrow, by a few tenths of an eV or, in the widest, by over 2 eV, so levels may lie further from one edge or both than is given, and one just inside the true gap may be missed. The edges' error also passes into the formation energies of charged states, and of those with a shallow or localised carrier."]}, "run_times": {"this_property": ["Our DFT code, r²SCAN single point, 2 runs (4 atoms): 3 s (324 k-points) and 7 s (1,350 k-points) on 4 vCPUs.", "Our DFT code, r²SCAN single point with band energies, 4 runs (4 atoms): from 2 s (720 k-points, bands at 4 k-points) to 4 s (324 k-points, bands at 140 k-points) on 4 vCPUs, summing to 12 s.", "Our DFT code, HSE06 single point with band energies (4 atoms, 192 k-points, bands at 6 k-points): 12 s on 16 vCPUs (AMD EPYC).", "Our DFT code, r²SCAN DFPT Γ-point phonons, permittivity and Born charges with their ground state (4 atoms, 324 k-points, 324-point k-mesh for the density and further k-points of its own for the field's response): 8 s on 4 vCPUs (Intel Xeon 6975P-C).", "pydefect, finite-size charge corrections, 10 runs: 2 to 6 s each on 4 vCPUs (AMD EPYC), summing to 35 s.", "Its runs, timed or not, include those on the perfect crystal, and any on an element, but not those behind its hull of competing phases."]}}